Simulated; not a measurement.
{"formula": "Ac3TaO7", "space_group": "Cmcm", "property": "effective masses", "method": {"name": "r²SCAN without spin–orbit coupling or phonons, as the bare bands' conductivity masses, averaged over each edge's carriers at 300 K", "program": "The DFT code and BoltzTraP2 26.3.1", "known_error": "In our tests against HSE06 with spin–orbit coupling, r²SCAN's mean masses were 8% off for the electrons of 12 semiconductors and 13% off for the holes of nine, which were mostly too light."}, "notes": ["A carrier's mass is the harmonic mean over directions.", "The distance to the next band is the least at one k-point, among the states within 0.1 eV of the edge.", "Spin–orbit coupling on its heavy atoms can change the masses markedly.", "Coordinates of k are in the reciprocal axes of the conventional cell.", "The remaining notes are on the crystal's structure and ground state.", "In a wide-gap oxide of Ti, V, Nb, Ta, Mo or W, the gap in r²SCAN is typically 0 to 15% below the measured edge of absorption, by our tests.", "With spin–orbit coupling a gap in r²SCAN is usually too narrow, so it needn't be nearer the real one than the gap without."], "caution": "Some of these results are doubtful; see the notes after them.", "structure": {"cell": {"a": 11.592, "b": 7.77, "c": 7.941}, "sites": [["Ac", "4a", 0, 0, 0], ["Ac", "8g", 0.2248, 0.3046, 0.25], ["Ta", "4b", 0, 0.5, 0], ["O", "4c", 0, 0.4411, 0.25], ["O", "8g", 0.1298, 0.0279, 0.25], ["O", "16h", 0.1212, 0.3203, 0.5334]], "relaxed_in": "r²SCAN", "starting_structure": "a calculated one from the Alexandria database"}, "values": {"electron_mass_mₑ": 2.2, "electron_masses_by_direction_mₑ": {"along c": 0.79, "along a": 14, "along b": 21}, "electron_density_of_states_mass_mₑ": 6.4, "effective_density_of_conduction_states_at_300_K_per_cm3": 4e+20, "conduction_bottom_at": "Γ", "distance_to_the_next_conduction_band_eV": 0.16, "hole_mass_mₑ": 2.3, "hole_masses_by_direction_mₑ": {"along b": 1.1, "along a": 3.8, "along c": 8.6}, "hole_density_of_states_mass_mₑ": 3.9, "effective_density_of_valence_states_at_300_K_per_cm3": 2e+20, "valence_top_at": "zone-boundary point k = (1, 0, 0)", "distance_to_the_next_valence_band_eV": 0.0}, "ground_state": {"method": "r²SCAN", "program": "dft", "energy_above_hull_meV_per_atom": 0, "magnetic_order": "none"}, "notes_on_the_results": {"notes": ["HSE06 puts the conduction bottom at zone-boundary point k = (0.5, 0.5, 0), so the electrons' masses may differ from these.", "The remaining notes are on the crystal's structure and ground state.", "Learned potentials relaxed some other structures of this formula and put them higher, and DFT didn't calculate them, so one may still be lower."]}, "run_times": {"this_property": ["r²SCAN single point with band energies, 5 runs (22 atoms, 36 k-points): from 16 s (bands at 36 k-points) to 93 s (bands at 320 k-points) on 16 vCPUs (Intel Xeon), summing to 4.9 min.", "r²SCAN single point with band energies (22 atoms, 36 k-points, bands at 1 k-point): 52 s on 4 vCPUs (Intel Xeon).", "BoltzTraP2, band interpolation and Boltzmann transport (22 atoms, 8 bands, 462 irreducible k-points): 7 s on 4 vCPUs (AMD EPYC).", "Together these used 82 vCPU-minutes."]}}